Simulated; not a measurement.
{"formula": "Cu2Nb8O21", "space_group": "C2/m", "property": "phonon spectrum", "method": {"name": "harmonic phonons by finite displacements in r²SCAN", "program": "The DFT code for the forces and phonopy 4.13 for the interpolation, with our own scripts for the force constants and sums", "known_error": "In our tests of r²SCAN on insulators without moments, the highest optical frequency at Γ, without any longitudinal shift, was typically 1.3% from the measured one (91 crystals) and the entropy at 298 K 1.2% (62), with nine in ten within about 6 and 4%, but one soft polar mode was 30% too low."}, "notes": ["The force constants are from frozen waves at 6 distinct wavevectors, on a superlattice that is at least 12 Å across.", "The LO–TO splitting is from Born charges and ε∞ found by perturbation theory with r²SCAN.", "The optical frequencies at Γ are without the shift of the longitudinal modes.", "The sums over the modes are given whether or not the crystal survives to each temperature, and leave out anharmonicity and thermal expansion.", "An instability between the calculated wavevectors could be missed, as could a weak one to a uniform strain.", "The Debye temperature is that of a Debye spectrum with the same mean frequency, and can lie far from the usual one, which rests on the sound waves.", "The dispersion's lines are in the reciprocal axes of the conventional cell, and run from Γ up to the wave that doubles the primitive cell. A point with * is interpolated, which is least sure for the lowest branches, and can make a real mode imaginary. At ζ = 0 the longitudinal modes have their shift for that direction. Only the lowest and the highest modes are listed, and … stands for the rest.", "Wavevectors q are in the reciprocal axes of the conventional cell.", "The remaining notes are on the crystal's structure and ground state.", "r²SCAN binds monovalent Cu in oxides too weakly against divalent Cu and the metal, by about 0.1 eV for each Cu atom in our test against measurement. So it makes Cu₂O unstable against CuO and Cu, though the real one is stable.", "r²SCAN puts Cu's and Ag's filled d levels too high, so such a compound's gap is typically 0.8 to 1.5 eV too narrow, and can close."], "values": {"has_imaginary_modes": false, "highest_frequency_cm-1": 978, "optical_frequencies_at_gamma_cm-1": [55, 60, 81, 84, 85, 86, 105, 118, 141, 143, 144, 149, 168, 169, 178, 186, 193, 199, 207, 214, 216, 222, 226, 231, 234, 237, 254, 259, 262, 266, 278, 282, 288, 296, 297, 300, 301, 313, 313, 328, 332, 336, 336, 340, 343, 345, 350, 361, 367, 380, 387, 389, 392, 403, 410, 411, 435, 435, 436, 449, 452, 454, 457, 463, 467, 480, 503, 524, 529, 529, 532, 559, 563, 585, 588, 603, 611, 639, 651, 654, 662, 663, 726, 728, 787, 804, 804, 864, 898, 906], "highest_longitudinal_frequency_at_gamma_cm-1": 978, "frequencies_at_zone_boundary_cm-1": {"q = (1, 0, 1/2)": [32, 72, 73, 80, 90, 93, 97, 98, 120, 129, 132, 138, 141, 153, 164, 164, 165, 167, 180, 180, 192, 200, 201, 206, 209, 226, 231, 242, 250, 251, 256, 262, 269, 279, 281, 281, 284, 288, 297, 304, 305, 307, 319, 321, 326, 333, 338, 346, 346, 352, 354, 356, 381, 384, 391, 403, 424, 426, 439, 443, 451, 452, 470, 471, 476, 489, 501, 502, 508, 527, 530, 532, 533, 551, 554, 595, 603, 605, 626, 630, 641, 648, 650, 659, 703, 734, 749, 753, 786, 818, 872, 888, 898], "q = (1, 0, 0)": [37, 68, 82, 83, 83, 93, 97, 100, 113, 129, 140, 148, 149, 155, 158, 161, 164, 166, 169, 183, 186, 195, 201, 212, 228, 229, 238, 241, 248, 248, 255, 267, 268, 270, 280, 283, 284, 290, 292, 301, 306, 307, 317, 323, 328, 331, 335, 336, 339, 353, 359, 360, 372, 378, 396, 407, 415, 437, 441, 446, 446, 457, 458, 463, 491, 494, 501, 502, 505, 524, 528, 537, 544, 550, 560, 591, 601, 610, 625, 631, 636, 648, 659, 662, 688, 726, 740, 780, 789, 806, 868, 889, 895], "q = (0, 0, 1/2)": [47, 48, 53, 55, 67, 69, 86, 103, 104, 114, 119, 129, 136, 145, 150, 155, 164, 168, 181, 194, 196, 201, 210, 215, 226, 226, 228, 241, 245, 263, 266, 274, 275, 279, 285, 292, 294, 294, 297, 302, 306, 309, 321, 331, 332, 337, 340, 353, 355, 358, 365, 383, 387, 389, 397, 401, 404, 406, 420, 430, 444, 445, 451, 457, 461, 466, 473, 473, 485, 503, 527, 527, 530, 547, 556, 565, 587, 602, 603, 639, 649, 652, 659, 662, 663, 724, 751, 789, 796, 811, 874, 895, 978], "q = (1/2, 1/2, 0)": [52, 59, 74, 88, 99, 100, 120, 126, 131, 138, 139, 142, 150, 156, 162, 162, 167, 168, 170, 178, 188, 198, 202, 202, 211, 217, 217, 225, 244, 250, 256, 259, 269, 278, 283, 289, 291, 294, 297, 299, 306, 312, 318, 326, 333, 336, 347, 351, 363, 369, 374, 376, 382, 384, 387, 395, 399, 420, 420, 425, 442, 444, 449, 457, 461, 480, 483, 502, 505, 520, 534, 554, 557, 566, 593, 603, 606, 611, 635, 646, 671, 686, 688, 693, 707, 713, 713, 738, 793, 796, 837, 887, 898], "q = (1/2, 1/2, 1/2)": [54, 55, 82, 94, 94, 114, 117, 123, 125, 134, 136, 144, 149, 151, 160, 161, 166, 167, 172, 175, 196, 197, 207, 209, 220, 220, 228, 232, 239, 240, 248, 251, 255, 270, 274, 276, 291, 298, 298, 312, 314, 324, 325, 333, 335, 340, 344, 346, 367, 371, 372, 380, 380, 387, 393, 395, 400, 406, 425, 426, 437, 445, 450, 451, 457, 473, 495, 499, 506, 518, 541, 551, 564, 573, 579, 595, 610, 616, 632, 646, 666, 686, 693, 696, 700, 707, 715, 736, 795, 795, 845, 888, 902]}, "dispersion_cm-1": {"(ζ, 0, 0)": {"ζ = 0": [0, 0, 0, 56, 61, 81, 84, 85, 86, 105, 120, 141, 143, 144, 149, 168, 178, "…", 804, 815, 866, 898, 910], "ζ = 1/2*": [47, 49, 56, 65, 86, 89, 101, 105, 110, 111, 135, 137, 146, 149, 157, "…", 798, 812, 867, 894, 901], "ζ = 1": [37, 68, 82, 83, 83, 93, 97, 100, 113, 129, 140, 148, 149, 155, 158, "…", 789, 806, 868, 889, 895]}, "(0, ζ, 0)": {"ζ = 0": [0, 0, 0, 56, 60, 81, 84, 85, 86, 109, 118, 141, 143, 144, 152, 168, 169, "…", 787, 804, 804, 864, 898, 906], "ζ = 1/2*": [46, 62, 72, 88, 99, 101, 109, 119, 126, 136, 145, 145, 150, 160, 160, "…", 791, 795, 838, 887, 897], "ζ = 1": [37, 68, 82, 83, 83, 93, 97, 100, 113, 129, 140, 148, 149, 155, 158, "…", 789, 806, 868, 889, 895]}, "(0, 0, ζ)": {"ζ = 0": [0, 0, 0, 56, 60, 81, 84, 86, 97, 105, 119, 141, 143, 144, 149, 168, 170, "…", 804, 807, 869, 898, 978], "ζ = 1/4*": [27, 29, 55, 59, 64, 76, 78, 86, 102, 105, 118, 132, 145, 146, 154, "…", 800, 809, 871, 897, 978], "ζ = 1/2": [47, 48, 53, 55, 67, 69, 86, 103, 104, 114, 119, 129, 136, 145, 150, "…", 796, 811, 874, 895, 978]}}, "density_of_states": {"bin_width_cm-1": 50, "percent_of_modes": [1, 6, 7, 10, 8, 9, 10, 8, 7, 6, 5, 4, 5, 4, 3, 2, 1, 2, 1, 0]}, "mean_frequency_cm-1": 379, "mean_frequency_by_element_cm-1": {"Cu": 108, "Nb": 252, "O": 453}, "debye_temperature_of_the_mean_frequency_K": 726, "widest_gap_cm-1": 17, "branch_groups": [{"branches": 90, "range_cm-1": [0, 820], "kinetic_energy_percent": {"O": 67, "Nb": 26}}, {"branches": 1, "range_cm-1": [837, 874], "kinetic_energy_percent": {"O": 97}}, {"branches": 2, "range_cm-1": [884, 978], "kinetic_energy_percent": {"O": 92}}], "zero_point_energy_meV_per_atom": 70.4, "vibrational_free_energy_meV_per_atom": {"50 K": 70, "100 K": 69, "200 K": 61, "298 K": 45, "600 K": -37, "1000 K": -201}, "vibrational_entropy_J_per_K_mol_atoms": {"50 K": 1.1, "100 K": 4.3, "200 K": 11.7, "298 K": 18.4, "600 K": 33.1, "1000 K": 45.2}, "isochoric_heat_capacity_J_per_K_mol_atoms": {"50 K": 2.5, "100 K": 7.1, "200 K": 14.5, "298 K": 18.6, "600 K": 22.9, "1000 K": 24.2}, "isochoric_specific_heat_at_298_K_J_per_g_K": 0.478, "mean_on_site_force_constant_N_per_m": {"Cu": 59, "Nb": 453, "O": 231}, "rms_displacement_along_one_axis_at_298_K_Å": {"Cu": 0.139, "Nb": 0.056, "O": 0.08}, "rms_displacement_along_one_axis_at_0_K_Å": {"Cu": 0.056, "Nb": 0.031, "O": 0.055}, "rms_displacement_by_axis_at_298_K_Å": {"Cu": {"a": 0.191, "b": 0.081, "c": 0.119}, "Nb": {"a": 0.058, "b": 0.053, "c": 0.057}, "O": {"a": 0.087, "b": 0.075, "c": 0.08}}}, "structure": {"cell": {"a": 10.575, "b": 6.433, "c": 10.192, "beta": 100.25}, "sites": [["Cu", "4g", 0, 0.2497, 0], ["Nb", "4i", 0.0015, 0, 0.6857], ["Nb", "4i", 0.2445, 0, 0.9353], ["Nb", "4i", 0.3008, 0, 0.2725], ["Nb", "4i", 0.3797, 0, 0.666], ["O", "2c", 0, 0, 0.5], ["O", "4i", 0.0508, 0, 0.8899], ["O", "4i", 0.2028, 0, 0.7248], ["O", "4i", 0.3368, 0, 0.4898], ["O", "4i", 0.4119, 0, 0.8909], ["O", "8j", 0.046, 0.3144, 0.688], ["O", "8j", 0.1579, 0.1838, 0.3129], ["O", "8j", 0.2297, 0.3197, 0.8927]], "relaxed_in": "r²SCAN", "starting_structure": "a measured one from the Crystallography Open Database"}, "ground_state": {"method": "r²SCAN", "program": "dft", "energy_above_hull_meV_per_atom": 12, "magnetic_order": "none"}, "notes_on_the_results": {"notes": ["The zone's boundary is listed only where a wave doubles the cell. The softest mode there has 83% of its kinetic energy on Cu and 16% on O, and moves the atoms mostly along a. Cu moves furthest."]}, "run_times": {"this_property": ["r²SCAN single point, 240 runs: from 21 s (31 atoms, 120 k-points) to 2.3 min (62 atoms, 60 k-points) on 16 vCPUs (AMD EPYC), summing to 5.3 h.", "r²SCAN DFPT permittivity and Born charges with their ground state (31 atoms, 64 k-points, further k-points of its own for the field's response): 1.8 min on 16 vCPUs (AMD EPYC).", "phonopy, phonon spectrum and thermal properties from given force constants (31 atoms): 38 s on 4 vCPUs (Intel Xeon).", "phonopy, phonon density of states from given force constants (31 atoms): 10 s on 4 vCPUs (Intel Xeon).", "phonopy, phonon dispersion from given force constants (31 atoms): 3 s on 4 vCPUs (Intel Xeon).", "Together these used 86 vCPU-hours."]}}